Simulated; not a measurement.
{"title": "A matched pair for the selective deposition of HfO₂: Hf(NMe₂)₄, with hexyne as the inhibitor, on oxidised Mo and on HfO₂", "precursor": "Hf(NMe₂)₄ [tetrakis(dimethylamido)hafnium]", "inhibitor": "hexyne [3-hexyne]", "co-reactant": "H₂O [water]", "series": ["Selective deposition: Hf(NMe₂)₄ [tetrakis(dimethylamido)hafnium], after hexyne [3-hexyne], on two surfaces. The first is each member in turn, and the second is amorphous HfO₂ with 6.7 OH per nm²", "Selective deposition: Hf(NMe₂)₄ [tetrakis(dimethylamido)hafnium], after each inhibitor, on two surfaces. The first is amorphous MoO₃ with 4.1 OH per nm² (a model of molybdenum's native oxide), and the second is amorphous HfO₂ with 6.7 OH per nm²"], "method": "Plane-wave PAW DFT, on periodic slabs. Learned potentials quenched any glass and proposed the poses and paths, and r²SCAN+rVV10 refined the lowest, so it gives the structures, bond lengths and charges. The other functionals' energies are single points on those structures, with hybrids only where the slab has a gap. A lower pose or path may exist, and only a few sorts of first reaction were searched. On a layer those were up to three sorts at what is left of the surface, and one attack on the inhibitor.", "known_errors": "Such calculations failed our test of whether they predict a measured selectivity. A kinetic rule, which we fixed beforehand, turned their energies into a call of growth on one surface, on the other, or with no selectivity. It was right for 22 of 50 published cases (44%), where always saying “no selectivity” is right for 25. Of the 25 selective cases it got 6 and had 3 backwards, and it called 9 of the other 25 selective. Where all the functionals agreed it was right for 19 of 38. On 24 further cases it got 11, as does that same guess. This tests the slabs, the energies and that rule together, and says nothing of any one energy's accuracy. The simpler comparisons of rates that are given here weren't tested themselves, and neither they nor the methods' agreement should be read as a forecast of whether or where a film grows. Each surface is one small, ideal patch, which is taken to stay as it is. A rate is that of the most reactive site that was found, however scarce, so a face with few such sites can seem as reactive as one with many. Steps, grain boundaries, dirt, later reactions, the precursor's decomposition in the gas and the growth of nuclei are left out, so a ratio of first steps' rates isn't a film's selectivity. This method's transition states missed our check against measurements: r²SCAN+rVV10 put 18 of 19, mostly of small molecules on silicon and metals, lower against the gas than experiments do, and was off by 0.38 eV on average (76% of their mean size, or 3.7 decades in a rate at 250 °C), and rev-vdW-DF2 by 0.30 eV (59%). A second check judged r²SCAN+rVV10's mean errors by pass marks that we fixed beforehand. Its measurements are mostly of small molecules, and its desorptions mostly of weakly bound ones, near 200 K. The 55 free-energy barriers to desorption from metals were 22% off, mostly too high, which passes, but is no better than guessing one value for all (rev-vdW-DF2 was 30% off, mostly too low, and misses). Without Au and Ag r²SCAN+rVV10's error is 32%, which would miss. The 31 on bare oxides and graphite were 18% off, which passes (rev-vdW-DF2 was 29% off, and misses). The 20 prefactors of desorption were 1.5 decades off, mostly too high, which only just passes, but is no better than guessing one value for all. The 16 free-energy barriers to a first reaction on metals were 26% off, mostly too low, which misses (rev-vdW-DF2 was 26% off, mostly too low, and misses). The 14 free-energy barriers to a layer's decomposition on metals were 51% off, mostly too high, which misses, and is no better than guessing one value for all (rev-vdW-DF2 was 50% off, and misses). The worst was four times too high, in a perfect layer that left its fragments no free site, and 3 more layers gave no value. The 10 chances that a precursor reacts at a collision were 4.2 decades off, too high in 8, which misses, and is no better than guessing one value for all (rev-vdW-DF2 was 4.0 decades off, too high in 8, and misses). About half of those references are our estimates from the dose that saturates a face, whereas the calculation is for its best site. The 12 chances that H₂ or CH₄ reacts at a collision with a metal were 1.6 decades off, too high in 12, which passes (rev-vdW-DF2 was 1.0 decades off, too high in 10, and passes). The 43 full layers' densities were 27% off, which misses. On metals the outcome was right for 42 of 43 molecules that react on heating, and 18 of 27 that leave whole, which misses. Another 5 of its slowest cases hadn't ended. No rate was checked for a precursor of Mo, Ru or Hf, on a native oxide, or for any precursor on a layer.", "definitions": "Energies are electronic ones, in eV, with no zero-point term. A binding energy, a top and a reaction energy count from the surface and the molecule apart, and are negative where they lie lower. A reaction's top is its highest saddle, or what stands in for one, and its products may lie higher still. Its barrier is that top above the whole molecule's bound state, as it's given. No barrier was searched between that state and the gas or a path's start, so the desorption barrier is taken as the binding's size. A reaction's values are those of the site where its path was followed, and its product may lie lower at another. A table of the fastest reaction's rates takes each method's own fastest at each temperature. But on a layer each reaction's way in from the gas was followed too, and gives the top where it's the harder step. A layer's loss counts from the intact layer, with any co-reactant apart. It's that of one of the better-held molecules, so a weaker one may go sooner, and the last ones later. A method that has no value for it is given r²SCAN+rVV10's in the fates. Those and the uptakes are a freshly dosed layer's, before any co-reactant. A star marks what is bound to the surface, and ·H a molecule or ligand that has taken up a hydrogen.", "rates": {"about": "Rates are by transition-state theory, from each named method's energies on r²SCAN+rVV10's structures, with a value for each temperature. The spread is the range of the methods' logarithms. rev-vdW-DF2 and optB88-vdW are close kin, so their agreement shows little. Gases are ideal, with their translation, rigid rotation, symmetry number and spin. Calculated vibrations are r²SCAN+rVV10's harmonic ones, of the whole molecule and of the surface's light atoms that it engages. A small imaginary one counts as real, and any under 50 cm⁻¹ is raised to that. Estimated vibrations come from a rule of ours, which turns a gas's rigid motions into soft vibrations and is fitted to calculated ones, so their prefactors are only typical ones. On 919 calculated states, most of them outside that fit, it misses the free energy's thermal part by 12% on average (about 13-fold in a rate at 280 °C), and by far more with bulky ligands, so it's shifted to match a like calculated state where there is one. For a bulky precursor that is bonded or reacting on an insulator's layer, that shift instead comes from fits of ours to how tightly its structure is held, made on about 4,000 calculated states. With each face left out in turn, they miss those states' thermal part by 5% on average (about threefold in a rate at 250 °C). They're less sure in the most crowded states, and at a top that is no saddle. Every site is taken to cover 0.2 nm², to match the calculated one, to ignore its neighbours and to trap each molecule that strikes it while it's empty. Desorption follows from that by detailed balance. “At once” marks a constant over kT/h, about 10¹³ s⁻¹, where this theory fails and no spread is given. A reaction's rate is how fast an unreacted site is converted for good, if that were its only reaction. A product can fall back until its by-product leaves, or until a further step uses it up, which is assumed to take a second. Only the time that a site spends unreacted is counted, so a rate can exceed that step's. A reaction with no barrier, whose product lies below the bound molecule, is taken straight from the gas, with no wait as that molecule, so its rate is an upper limit. A layer's group that leaves as a molecule counts as lost only once it's in the gas. The rate includes the wait for a molecule, so it can't exceed the collisions, and methods that all reach that limit may still differ on the barrier. Tunnelling, other conformers and a weakly bound molecule's free gliding are left out, so the spread isn't the whole error. These are single steps on an ideal face, and not rates of growth.", "celsius": [150, 250, 350], "pressures_Pa": {"precursor": 10, "inhibitor": 100, "co-reactant": 100}}, "surfaces": {"oxidised Mo": {"is": "amorphous MoO₃ with 4.1 OH per nm² (a model of molybdenum's native oxide)", "note": "This is one patch of 1.5 nm² of one glass, whose sites differ from each other and from other patches'. It has a hollow about 5 Å deep. All of its Mo is Mo(VI), where a real native oxide has lower oxides and the metal beneath it, which can take or give electrons.", "slab's_band_edges_from_the_vacuum_eV": {"r²SCAN+rVV10": {"highest_filled": -8.36, "lowest_empty": -6.07}, "HSE06-D3(BJ)": {"highest_filled": -9.15, "lowest_empty": -5.84}}}, "HfO₂": {"is": "amorphous HfO₂ with 6.7 OH per nm²", "note": "This is one patch of 1.2 nm² of one glass, whose sites differ from each other and from other patches'.", "slab's_band_edges_from_the_vacuum_eV": {"r²SCAN+rVV10": {"highest_filled": -5.69, "lowest_empty": -1.4}, "HSE06-D3(BJ)": {"highest_filled": -6.39, "lowest_empty": -1.07}}}}, "precursor_on_the_clean_surfaces": {"oxidised Mo": {"cell": "1.46 nm², 105 atoms before the gas, 1×1 k-points and 540 eV", "doubts": ["Some of these results are doubtful; see the notes after them."], "whole_molecule": {"shortest_distances_Å": {"its Hf to the face's O": 2.19}, "its_most_stretched_bond": "Hf–N, by 6%", "bader_charge_of_the_bound_molecule_e": 0.98, "binding_energy_eV": {"r²SCAN+rVV10": -2.2, "rev-vdW-DF2": -1.82, "HSE06-D3(BJ)": -2.16}, "vibrations": "calculated", "desorption": {"log10_rate_constant_per_second": {"r²SCAN+rVV10": [-4.3, 0.5, 3.7], "rev-vdW-DF2": [0.3, 6.7], "optB88-vdW": [-4.8, 0.0, 3.3], "HSE06-D3(BJ)": [-3.8, 0.8, 4.0]}}}, "fastest_reaction_by_r²SCAN+rVV10_at_250_C": {"equation": "O–H* + Hf(NMe₂)₄ → O–Hf(NMe₂)₃* + HNMe₂", "doubts": ["Some of these results are doubtful; see the notes after them."], "sort": "exchange of its NMe₂ with the face's O–H", "the_same_with_the_product_settled_to_a_lower_form_which_the_rates_do_not_use_eV": {"rev-vdW-DF2": -1.8, "optB88-vdW": -2.04, "HSE06-D3(BJ)": -2.1}, "vibrations": "calculated", "notes_on_the_results": {"doubts": ["No barrier was found on the path to its product, so its rate is an upper limit."]}}, "other_reactions": [{"equation": "Hf(NMe₂)₄ → Hf(NMe₂)₃* + NMe₂*", "doubts": ["Some of these results are doubtful; see the notes after them."], "notes_on_the_results": {"doubts": ["Its top is a constrained structure, and no saddle.", "On its path the molecule comes near its periodic image, so the values include that contact."]}}], "notes_on_the_results": {"doubts": ["In r²SCAN+rVV10 both the bound molecule and the face have gained spin, so an electron has probably moved between them, and the binding includes that.", "D3's coefficients for Mo switch near these structures, by a step of about 0.17 eV for each such atom, so HSE06-D3(BJ)'s values are less sure."]}}, "HfO₂": {"cell": "1.19 nm², 105 atoms before the gas, 1×1 k-points and 540 eV", "doubts": ["Some of these results are doubtful; see the notes after them."], "whole_molecule": {"shortest_distances_Å": {"its Hf to the face's O": 2.13, "its N to the face's Hf": 2.33, "its N to the face's H": 1.88}, "its_most_stretched_bond": "Hf–N, by 11%", "bader_charge_of_the_bound_molecule_e": 0.07, "binding_energy_eV": {"r²SCAN+rVV10": -2.19, "rev-vdW-DF2": -1.83, "optB88-vdW": -2.14, "HSE06-D3(BJ)": -2.18, "ωB97M-V": -2.24, "spread": "0.41 eV (19%)"}, "vibrations": "calculated", "desorption": {"log10_rate_constant_per_second": {"r²SCAN+rVV10": [-2.5, 2.2, 5.5], "rev-vdW-DF2": [1.7, 5.7, 8.3], "optB88-vdW": [2.7, 5.9], "HSE06-D3(BJ)": [2.3, 5.5], "ωB97M-V": [-3.2, 1.7, 5.0]}}}, "fastest_reaction_by_r²SCAN+rVV10_at_250_C": {"equation": "O–H* + Hf(NMe₂)₄ → O–Hf(NMe₂)₃* + HNMe₂", "doubts": ["Some of these results are doubtful; see the notes after them."], "sort": "exchange of its NMe₂ with the face's O–H", "lengths_at_its_top_Å": {"O–H, parting": 1.1, "H–N, forming": 1.5, "Hf–O, forming": 2.56}, "desorption_barrier_of_the_by_product_eV": {"r²SCAN+rVV10": 1.08, "rev-vdW-DF2": 0.94, "optB88-vdW": 1.08, "HSE06-D3(BJ)": 0.92, "ωB97M-V": 1.17, "spread": "0.25 eV (23%)"}, "vibrations": "calculated and estimated", "notes_on_the_results": {"doubts": ["Another proposed path, which might be lower, came to nothing in DFT."]}}, "other_reactions": [{"equation": "Hf(NMe₂)₄ → HfC₈H₂₄N₄(H)*, with what it took from the face in brackets", "no_result": "DFT followed it, but its top, its product or its rate was unsound, so its values are left out. As calculated it wasn't clearly faster than those that are given, though it might be."}, {"equation": "Hf(NMe₂)₄ → Hf(NMe₂)₃* + NMe₂*", "no_result": "DFT followed it, but its top, its product or its rate was unsound, so its values are left out. As calculated it wasn't clearly faster than those that are given, though it might be."}], "notes_on_the_results": {"doubts": ["The face has rearranged under the bound molecule, in that 1 of its Hf–O bonds parted. The binding includes that, and no barrier to it was searched for."]}}}, "inhibitor_on_the_clean_surfaces": {"HfO₂": {"cell": "1.19 nm², 105 atoms before the gas, 1×1 k-points and 540 eV", "whole_molecule": {"shortest_distances_Å": {"its C to the face's Hf": 2.91}, "bader_charge_of_the_bound_molecule_e": 0.02, "binding_energy_eV": {"r²SCAN+rVV10": -0.95, "rev-vdW-DF2": -0.77, "optB88-vdW": -1.01, "HSE06-D3(BJ)": -1.05, "ωB97M-V": -1.04, "spread": "0.28 eV (29%)"}, "vibrations": "calculated", "desorption": {"log10_prefactor_per_second_at_250_C": 17.0, "log10_rate_constant_per_second": {"r²SCAN+rVV10": [6.9, 8.8, 10.1], "rev-vdW-DF2": [9.0, 10.6, 11.6], "optB88-vdW": [6.2, 8.3, 9.6], "HSE06-D3(BJ)": [5.7, 7.9, 9.3], "ωB97M-V": [5.9, 8.0, 9.4], "spread": [3.3, 2.7, 2.3]}}}, "fastest_reaction_by_r²SCAN+rVV10_at_250_C": {"equation": "O–H* + hexyne → O–(hexyne·H)*", "doubts": ["Some of these results are doubtful; see the notes after them."], "sort": "addition of the face's O–H across its C≡C bond", "lengths_at_its_top_Å": {"O–H, parting": 0.99, "O–H, forming": 1.73, "O–C, forming": 2.08}, "bader_charge_of_the_gas's_atoms_at_its_end_e": 0.55, "reaction_energy_eV": {"r²SCAN+rVV10": -1.93, "rev-vdW-DF2": -1.78, "optB88-vdW": -1.92, "HSE06-D3(BJ)": -2.05, "ωB97M-V": -1.83, "spread": "0.27 eV (14%)"}, "vibrations": "calculated", "log10_prefactor_per_second_at_250_C": 10.8, "notes_on_the_results": {"doubts": ["Its top is that of an earlier step, on the one way that DFT traced back from its path's start, and another way might be lower."]}}}}, "inhibitor_layers": {"oxidised Mo": {"form": "a layer of C₆H₁₁ from hexyne, held by C–O bonds, in place of some of the face's H (hexyne + H* → C₆H₁₁*)", "doubts": ["Some of these results are doubtful; see the notes after them."], "molecules_in_the_cell": 4, "molecules_per_nm2": 2.7, "height_Å": 3.5, "bonds_to_the_face": {"C–O": {"for_each_molecule": 1.0, "mean_Å": 1.37}}, "share_of_the_face_hidden_from_above": 0.85, "widest_opening_from_above_Å": 2.0, "widest_opening_with_one_missing_Å": 3.8, "face's_protons_left_in_the_cell": {"O–H": 2}, "energy_of_adding_the_first_eV": {"r²SCAN+rVV10": -1.92, "rev-vdW-DF2": -1.86, "optB88-vdW": -2.07, "HSE06-D3(BJ)": -1.84, "spread": "0.23 eV (12%)"}, "loss_by_heat": {"equation": "C₆H₁₁O* + H* → C₆H₁₂O", "doubts": ["The C₆H₁₂O that leaves is the enol. The ketone wasn't searched, and may leave sooner.", "Some of these results are doubtful; see the notes after them."], "note": "In r²SCAN+rVV10 its top is crossed far faster than this, and the rate is set by the escape of what leaves.", "reaction_energy_with_the_by_product_adsorbed_eV": {"r²SCAN+rVV10": 0.85, "rev-vdW-DF2": 0.8, "optB88-vdW": 0.81, "HSE06-D3(BJ)": 0.87, "spread": "0.07 eV (8%)"}, "reaction_energy_with_the_by_product_in_the_gas_eV": {"r²SCAN+rVV10": 2.72, "rev-vdW-DF2": 2.47, "optB88-vdW": 2.89, "HSE06-D3(BJ)": 2.52, "spread": "0.42 eV (15%)"}, "vibrations": "calculated", "log10_rate_per_molecule_per_second": {"r²SCAN+rVV10": [-12.3, -6.3, -2.3], "rev-vdW-DF2": [-9.4, -3.9, -0.3], "optB88-vdW": [-14.3, -8.0, -3.7], "HSE06-D3(BJ)": [-10.0, -4.4, -0.7], "spread": [4.9, 3.4]}, "notes_on_the_results": {"doubts": ["D3's coefficients for Mo switch near these structures, by a step of about 0.17 eV for each such atom, so HSE06-D3(BJ)'s values are less sure.", "The step C₆H₁₁O* + H* → C₆H₁₂O uses up a cell's 2 remaining acidic H, so by itself it can take at most 2 of its 4 molecules, and only thins the layer.", "The layer is crowded, in that its weakest molecule gains 0.3 eV less than a lone one in r²SCAN+rVV10. Any one molecule's loss can relieve that, so a fast loss may only thin the layer."]}}, "loss_by_H₂O": {"equation": "C₆H₁₁O* + H₂O → C₆H₁₂O + OH*", "doubts": ["The C₆H₁₂O that leaves is the enol. The ketone wasn't searched, and may leave sooner.", "Some of these results are doubtful; see the notes after them."], "reaction_energy_with_the_by_product_in_the_gas_eV": {"r²SCAN+rVV10": 0.58, "rev-vdW-DF2": 0.54, "optB88-vdW": 0.78, "HSE06-D3(BJ)": 0.57, "spread": "0.24 eV (41%)"}, "vibrations": "calculated", "log10_rate_per_molecule_per_second": {"r²SCAN+rVV10": [-7.3, -5.4, -4.2], "rev-vdW-DF2": [-7.9, -5.9, -4.6], "optB88-vdW": [-7.7, -5.8, -4.5], "HSE06-D3(BJ)": [-10.1, -7.8, -6.2], "spread": [2.8, 2.0]}, "notes_on_the_results": {"doubts": ["A stretch of its way has no located saddle, and a higher one may lie there.", "D3's coefficients for Mo switch near these structures, by a step of about 0.18 eV for each such atom, so HSE06-D3(BJ)'s values are less sure.", "The layer is crowded, in that its weakest molecule gains 0.3 eV less than a lone one in r²SCAN+rVV10. Any one molecule's loss can relieve that, so a fast loss may only thin the layer."]}}, "notes_on_the_results": {"doubts": ["D3's coefficients for Mo switch near these structures, by a step of about 0.18 eV for each such atom, so HSE06-D3(BJ)'s values are less sure."]}}, "HfO₂": {"no_layer": "No layer was built, since by r²SCAN+rVV10 the whole molecule leaves within a second even at 100 °C, and no reaction that was found would leave a lasting product within an hour at 1 kPa and up to 400 °C."}}, "precursor_on_a_layer_with_one_molecule_missing": {"oxidised Mo": {"note": "These take the layer as given, though r²SCAN+rVV10 doesn't show it to stay at 150 °C.", "cell": "1.46 nm², with 153 atoms in the slab and its layer, 1×1 k-points and a cutoff of 540 eV", "doubts": ["Some of these results are doubtful; see the notes after them."], "whole_molecule": {"shortest_distances_Å": {"its H to the face's O": 2.21}, "height_of_its_Hf_above_the_undisturbed_layer's_highest_heavy_atom_Å": 0.9, "bader_charge_of_the_bound_molecule_e": 0.3, "binding_energy_eV": {"r²SCAN+rVV10": -1.08, "rev-vdW-DF2": -0.94, "optB88-vdW": -1.41, "HSE06-D3(BJ)": -0.91, "spread": "0.50 eV (46%)"}, "vibrations": "estimated", "desorption": {"log10_prefactor_per_second_at_250_C": 19.1, "log10_rate_constant_per_second": {"r²SCAN+rVV10": [7.5, 9.8, 11.2], "rev-vdW-DF2": [9.2, 11.1, 12.4], "optB88-vdW": [3.6, 6.6, 8.6], "HSE06-D3(BJ)": [9.5, 11.4, 12.6], "spread": [5.9, 4.8, 4.0]}}}, "other_reactions": [{"equation": "Hf(NMe₂)₄ → its products* (H–N formed)", "doubts": ["Some of these results are doubtful; see the notes after them."], "notes_on_the_results": {"doubts": ["No barrier was found.", "At 250 °C its product mostly falls back.", "That nothing hinders its way from the gas is the learned potential's finding alone.", "The search drew one of the face's own O atoms 2.2 Å up in the products, and the energies include that. No barrier to that was calculated.", "Other bonds changed too, or an inhibitor was pushed up, and the energies include that."]}}], "notes_on_the_results": {"doubts": ["D3's coefficients for Mo switch near these structures, by a step of about 0.18 eV for each such atom, so HSE06-D3(BJ)'s values are less sure."]}}}, "comparison": {"about": "These are calculated steps on ideal slabs, and no forecast of whether or where a film grows, even where the methods agree. A rule that we built on such steps called 22 of 50 published cases of selective deposition rightly (44%), where always saying “no selectivity” gets 25. What follows comes from the same states as the rates above. The precursor's uptake is how often an empty site gains it for at least a second. Where the bound molecule stays that long, every collision is assumed to count, less any that a calculated saddle before that state turns back. Otherwise it's the collisions times the chance of its likeliest reaction that leaves its central atom there. It has a range where a product can fall back or carry that atom off, or where the whole molecule, if it ignored its neighbours, would fill most sites but leaves within a second, as the further step that uses that state up takes a second or no time. Where r²SCAN+rVV10 has a by-product leave within that second, its calculated exit is the further step, and gives no range. By our own criterion the inhibitor stays where a lone molecule takes the layer's form within 100 s at 100 Pa, and then can't return to the gas within a second. A form that loses an H to a metal, or an acidic one to a bare metallic nitride's N or a metal's adsorbed O (whose hop to the metal is assumed), stays instead unless it's over 0.2 eV uphill in free energy, with that H adsorbed or gone as H₂ at 0.1 Pa, and always where we lack the H's energy. The layer is then taken to be complete, unless heat removes one of its molecules, or takes one over the top of a scission on a metal (other than a β hydrogen's), within a second, which may only thin it, and the precursor then has no rate. Nor has it where a form that wouldn't last crosses such a top, or loses one of two fragments other than H, sooner than it returns to the gas. Otherwise, where no form stays the surface is taken to be clean, though a few molecules may still break there, and where only another form does, whose layer wasn't calculated, the precursor has no rate. A layer is full by our own cut-off on what a further molecule gains, and a missing molecule's site is as it was before the inhibitor came. Further bonds, cross-links and reactions of a molecule's leftover ligands are left out, and only a few sorts of loss were searched. A form that has given off a by-product is assumed not to return, though on a hydroxylated oxide it might, by taking a neighbouring OH's proton.", "the_inhibitor's_fate": {"oxidised Mo": {"rev-vdW-DF2": ["reacts too slowly to stay", "reacts too slowly to stay", "has no known fate (its layer's energies and a lone molecule's disagree)"], "optB88-vdW": ["stays", "stays", "stays"]}, "HfO₂": {"r²SCAN+rVV10": ["reacts too slowly to stay", "reacts too slowly to stay", "reacts too slowly to stay"], "rev-vdW-DF2": ["reacts too slowly to stay", "reacts too slowly to stay", "reacts too slowly to stay"], "optB88-vdW": ["reacts too slowly to stay", "reacts too slowly to stay", "reacts too slowly to stay"], "HSE06-D3(BJ)": ["reacts too slowly to stay", "reacts too slowly to stay", "reacts too slowly to stay"], "ωB97M-V": ["reacts too slowly to stay", "reacts too slowly to stay", "reacts too slowly to stay"]}}, "log10_of_the_precursor's_uptake_on_oxidised Mo_over_that_on_HfO₂": {"without the inhibitor": {"r²SCAN+rVV10": [0.0, 0.0, 0.0], "rev-vdW-DF2": [0.0, 0.0, 0.2], "optB88-vdW": [0.0, 0.0, 0.0], "HSE06-D3(BJ)": [0.0, 0.0, 0.0], "spread": [0.0, 0.0, 0.2]}}, "at_250_C": {"the inhibitor": "By r²SCAN+rVV10, on oxidised Mo the inhibitor stays, and on HfO₂ it reacts too slowly to stay. By rev-vdW-DF2 and HSE06-D3(BJ), on oxidised Mo it reacts too slowly to stay.", "without the inhibitor": "By r²SCAN+rVV10, on oxidised Mo the precursor is taken up by reacting (O–H* + Hf(NMe₂)₄ → O–Hf(NMe₂)₃* + HNMe₂), at about 10^4 s⁻¹. On oxidised Mo DFT didn't search for a barrier on the way to that path's start, so the rate may be too high. On HfO₂ the precursor is taken up by reacting (O–H* + Hf(NMe₂)₄ → O–Hf(NMe₂)₃* + HNMe₂), at about 10^4 s⁻¹. Its calculated uptake is within tenfold on the two by all 4 methods. It's over 1 s⁻¹ on both by all 4 methods."}}, "run_times": {"about": "Measured hours of all the calculations that this pair draws on, most of which other records share. A card is a GPU.", "programs": ["dft", "dft", "PET-MAD-S 1.6.0", "simple-dftd3 1.7"], "r²SCAN+rVV10": {"core_hours": 1758.55}, "rev-vdW-DF2": {"core_hours": 52.37}, "optB88-vdW": {"core_hours": 54.64}, "HSE06-D3(BJ)": {"core_hours": 223.62, "card_hours": 0.15}, "ωB97M-V": {"core_hours": 21.6, "card_hours": 0.2}, "searches, and other runs": {"core_hours": 651.91, "card_hours": 0.38}}}